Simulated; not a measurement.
{"formula": "TlGeBrF6", "space_group": "P1", "property": "electric field gradients and quadrupole couplings", "method": {"name": "r²SCAN", "program": "dft", "known_error": "In our tests on 74 crystals, 83 quadrupole couplings of various elements lay typically 10% from the measured ones, and within 25% four times in five, though small ones can be far off."}, "notes": ["The gradients are for atoms at rest. Vzz is the tensor's principal value of largest size. A coupling is the size of eQVzz/h, for the isotope's tabulated quadrupole moment Q (Stone, IAEA, INDC(NDS)-0833, 2021). A site's number counts its element's sites in the structure's order.", "Spin–orbit coupling is left out, which can move the gradients at and beside Tl. In our tests it moved some heavy elements' by next to nothing, and Bi's in Bi₂Se₃ by over half.", "We haven't compared a gradient at Tl with measurement, so the known error doesn't cover it.", "The remaining notes are on the crystal's structure and ground state.", "The gap of a halide in r²SCAN is typically 25 to 35% too narrow, by our tests."], "caution": "Some of these results are doubtful; see the notes after them.", "structure": {"cell": {"a": 4.719, "b": 5.336, "c": 5.629, "alpha": 96.61, "beta": 90.49, "gamma": 100.69}, "sites": [["Tl", "1a", 0, 0, 0], ["Ge", "1a", 0.9475, 0.4363, 0.6463], ["Br", "1a", 0.4732, 0.9188, 0.2042], ["F", "1a", 0.0776, 0.3085, 0.369], ["F", "1a", 0.1602, 0.756, 0.6531], ["F", "1a", 0.2347, 0.3317, 0.8128], ["F", "1a", 0.658, 0.5201, 0.5049], ["F", "1a", 0.7468, 0.116, 0.701], ["F", "1a", 0.8359, 0.5542, 0.9456]], "relaxed_in": "r²SCAN", "starting_structure": "a calculated one from the Alexandria database"}, "values": {"sites": {"Tl": {"Vzz_1e21_V_per_m2": -15.3, "asymmetry": 0.99}, "Ge": {"Vzz_1e21_V_per_m2": -4.84, "asymmetry": 0.55, "isotope": "73Ge", "quadrupole_coupling_size_MHz": 22.9, "highest_NQR_line_MHz": 3.73}, "Br": {"Vzz_1e21_V_per_m2": -52.9, "asymmetry": 0.92, "Vzz_axis": "at 89° to its shortest bond (to Tl)", "isotope": "79Br", "quadrupole_coupling_size_MHz": 395, "highest_NQR_line_MHz": 223}, "F1": {"Vzz_1e21_V_per_m2": 16.5, "asymmetry": 0.15}, "F2": {"Vzz_1e21_V_per_m2": 12.6, "asymmetry": 0.53}, "F3": {"Vzz_1e21_V_per_m2": 12.1, "asymmetry": 0.78}, "F4": {"Vzz_1e21_V_per_m2": 16.1, "asymmetry": 0.04}, "F5": {"Vzz_1e21_V_per_m2": 11.1, "asymmetry": 0.85}, "F6": {"Vzz_1e21_V_per_m2": 11.0, "asymmetry": 0.81}}}, "ground_state": {"method": "r²SCAN", "program": "dft", "energy_above_hull_meV_per_atom": 49, "magnetic_order": "none"}, "notes_on_the_results": {"notes": ["By Löwdin's projections, Br's p orbital along the axis of Vzz holds 1.94 electrons, and the two across it 1.54 each on average. These counts move charge from anions to cations, so they compare only between sites with like neighbours, and to about 0.03 electron. In our tests such counts followed large changes of a gradient, but not always those of about 10%.", "Where the asymmetry is near 1, Vzz's sign and axis say little."]}, "run_times": {"this_property": ["r²SCAN single point with electric field gradients (9 atoms, 280 k-points): 16 s on 16 vCPUs (Intel Xeon).", "r²SCAN single point (9 atoms, 280 k-points): 13 s on 16 vCPUs (Intel Xeon).", "Together these used 7.7 vCPU-minutes."]}}